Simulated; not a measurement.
{"formula": "MgZrNi2Bi2", "space_group": "I-42d", "property": "surface energy and band edges", "of": {"face": "(1 1 0)", "termination": "MgZrNi2Bi2, with MgZrNi2Bi2 at 2.20 Å beneath it as cut"}, "method": {"name": "r²SCAN on a slab, with HSE06 for the band edges that are marked so", "program": "dft", "known_error": "In our tests on ten faces, ionisation energies were on average 0.4 eV off in HSE06 and 0.8 in r²SCAN, and up to 1.1 and 1.7 too low (MgO), and seven faces' affinities 0.3 and 0.4 eV off on average, and up to 0.9 and 1.2; the surface energy is untested."}, "notes": ["The slab has no spin, so any moment that Ni would take up at the face is left out.", "The band edges given are the crystal's own.", "The surface stress is rough: in our test on one face of a metal, it went from 0.8 to 1.9 N/m with the mesh and the thickness.", "The slab is bare and stoichiometric. A learned potential (PET-OMat) chose its cut and starting positions, from which r²SCAN relaxed it, with its middle held. A reconstruction may have been missed.", "The remaining notes are on the crystal's structure and ground state.", "Without spin–orbit coupling, the gap in r²SCAN of a compound of Pb, Bi or Po can be far wider than the real one, as it is in PbTe and Bi₂Te₃."], "caution": "Some of these results are doubtful; see the notes after them.", "structure": {"cell": {"a": 6.218, "c": 12.434}, "sites": [["Mg", "4a", 0, 0, 0], ["Zr", "4b", 0, 0, 0.5], ["Ni", "8d", 0.2651, 0.25, 0.125], ["Bi", "8c", 0, 0, 0.2447]], "relaxed_in": "r²SCAN", "starting_structure": "a calculated one from the Open Quantum Materials Database", "slab": {"atoms": 60, "thickness_A": 22.0, "surface_cell": {"a": 7.61, "b": 7.61, "gamma": 109.5}}}, "values": {"surface_energy_J_per_m2": 1.24, "ionisation_energy_eV": 3.87, "electron_affinity_eV": 3.6, "ionisation_energy_hse06_eV": 3.84, "electron_affinity_hse06_eV": 3.52, "work_function_eV": 3.88, "gap_at_face_eV": 0.0, "tensile_surface_stress_averaged_over_directions_N_per_m": 1.4, "outer_atoms_move_out_from_slab_middle_A": {"Ni": {"least": -0.25, "greatest": -0.11}, "Mg": -0.11, "Zr": -0.14, "Bi": 0.21}}, "ground_state": {"method": "r²SCAN", "program": "dft", "energy_above_hull_meV_per_atom": 0, "magnetic_order": "none"}, "notes_on_the_results": {"notes": ["The face has states of its own at the Fermi level. Moments or a larger reconstruction could open a gap and lower the energy.", "HSE06 was run on a mesh that is coarse for a slab with no gap, so its band edges are less sure.", "The cut breaks 7.3 Mg–Bi (3.11 Å), 7.3 Ni–Bi (2.68 to 2.71 Å), 7.3 Zr–Bi (3.11 Å) and 3.7 Zr–Ni (2.64 Å) bonds per nm², besides 3.7 Mg–Ni (2.75 Å) contacts, for the two new faces together.", "The values leave out spin–orbit coupling, which takes the crystal's gap from 0.28 to 0.28 eV, and can move both band edges."]}, "run_times": {"this_property": ["The learned potential PET-OMat, first guess at the structure, which DFT may not use (12 atoms): 7 s on 4 vCPUs (Intel Xeon).", "The learned potential PET-OMat, screening and relaxations of candidate slabs, 4 runs (at most 128 atoms): from 26 s (1 face) to 4.7 min (12 faces) on 16 vCPUs, summing to 6.9 min.", "r²SCAN relaxation in a fixed cell, 13 runs (cell with vacuum): from 21 s (24 atoms, 16 k-points, 5 steps) to 3.6 min (72 atoms, 18 k-points, 5 steps) on 16 vCPUs (AMD EPYC), summing to 14 min.", "r²SCAN single point, 20 runs: from 16 s (36 atoms, 9 k-points, cell with vacuum) to 3.1 min (72 atoms, 36 k-points, cell with vacuum) on 16 vCPUs (AMD EPYC), summing to 22 min.", "r²SCAN single point, 5 runs: from 18 s (12 atoms, 128 k-points) to 47 s (12 atoms, 140 k-points) on 4 vCPUs (AMD EPYC), summing to 2.7 min.", "r²SCAN single point with band energies, 4 runs (cell with vacuum): from 40 s (36 atoms, 25 k-points, bands at 16 k-points) to 4.5 min (72 atoms, 36 k-points, bands at 14 k-points) on 16 vCPUs (AMD EPYC), summing to 9.8 min.", "r²SCAN single point with band energies (12 atoms, 75 k-points, bands at 1 k-point): 12 s on 4 vCPUs (AMD EPYC).", "HSE06 single point, 6 runs: from 29 s (12 atoms, 75 k-points) to 7.5 min (48 atoms, 8 k-points, cell with vacuum) on 16 vCPUs (AMD EPYC), summing to 15 min.", "HSE06 single point with band energies, 2 runs (12 atoms, 75 k-points, bands at 3 k-points): 71 to 90 s each on 16 vCPUs (AMD EPYC).", "Together these used 19 vCPU-hours.", "These runs were for 5 cuts of its faces together."]}}